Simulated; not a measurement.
{"formula": "Ag2MnGaSe4", "space_group": "I-4", "property": "magnetic ground state among collinear orders", "method": {"name": "r²SCAN+rVV10", "program": "dft", "known_error": "On metals of V to Ni other than oxides and halides in our tests, it told rightly whether a magnet has a net moment or is an antiferromagnet in 82 of 96, made strong magnets' net moments 14% too large on average, and gave moments to 13 of 22 that have no magnetic order. Its competing phases and elements may have used one too. Put on one zero, their energies agreed within 0.13 meV per atom in nine of ten, but about one magnetic run in fifty ended in another state."}, "notes": ["The moments are spins alone, and a site's is that within a sphere whose radius is about 0.4 of its atom's shortest bond.", "A label such as Ag1 counts that element's sites, in the structure's order.", "The polarisation is averaged over about 0.1 eV.", "Without a U, r²SCAN+rVV10 can turn an insulating sulfide or selenide with moments into a metal, as r²SCAN did GaV₄S₈ in our tests, though most such metals had no gap in HSE06 either.", "r²SCAN+rVV10 can give a metal moments that are too large, or that the real one lacks, and can choose the wrong order."], "caution": "Some of these results are doubtful; see the notes after them.", "values": {"magnetic_order": "ferromagnetic", "kind_of_order_is_decided_in_this_method": true, "net_moment_μB_per_formula_unit": 4.0, "magnetisation_T": 0.24, "site_moments_μB": {"Ag1": -0.06, "Ag2": -0.06, "Mn": 4.02, "Se": -0.06}, "spin_polarisation_at_fermi_level_percent": 100, "whole_band_gap_of_the_insulating_spin_eV": 2.03, "list_of_orders": [{"order": "parallel spins", "energy_meV_per_magnetic_atom": 0}, {"order": "spins opposed in 1/4 of the Mn–Mn pairs at 5.90 Å and 1/4 at 7.02 Å", "energy_meV_per_magnetic_atom": 59}, {"order": "spins opposed in all of the Mn–Mn pairs at 5.90 Å and half at 7.02 Å", "energy_meV_per_magnetic_atom": 79}, {"order": "spins opposed in half of the Mn–Mn pairs at 5.90 Å and half at 7.02 Å", "energy_meV_per_magnetic_atom": 97}]}, "structure": {"cell": {"a": 5.905, "c": 11.278}, "sites": [["Ag", "2a", 0, 0, 0], ["Ag", "2c", 0, 0.5, 0.25], ["Mn", "2b", 0, 0, 0.5], ["Ga", "2d", 0, 0.5, 0.75], ["Se", "8g", 0.2247, 0.2548, 0.6268]], "relaxed_in": "r²SCAN+rVV10", "starting_structure": "a calculated one from the Alexandria database"}, "ground_state": {"method": "r²SCAN+rVV10", "program": "dft", "energy_above_hull_meV_per_atom": 54}, "notes_on_the_results": {"notes": ["By their coarse meshes of k-points, the list's energies can be several meV off.", "This is the lowest state found from seven collinear starts. The list's distances and energies, per Mn, are from rougher runs with fewer k-points, on the structure relaxed from parallel spins. With the two compared states relaxed and with the full k-points, the best other state of short period lies 80 meV per Mn higher. An order that turns over less often, as with two layers up and two down, lies closer to parallel spins, at +59 meV per Mn in the rougher runs, but isn't counted as the best other state. The list leaves out further states, from +121 up.", "The Mn ions lie on a symmetry axis and, by a rough count from the net moment, may have their d level partly filled. Uniform strains that split it led to no clearly lower state, but no run started from a Jahn–Teller distortion that alternates from ion to ion. So r²SCAN+rVV10 could have missed a gap that needs such a distortion, or an order of the orbitals or charges.", "It is a half-metal, with its gap in the minority spin."]}}